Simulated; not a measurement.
{"formula": "Sc2SeS2", "space_group": "Immm", "property": "core-level binding energy in X-ray photoemission", "of": {"line": "Se 3d5/2"}, "method": {"name": "HSE06 without the valence electrons' spin–orbit coupling, with a core electron taken out of one atom in a supercell of 40 atoms, and the valence electrons relaxed (ΔSCF)", "program": "dft", "known_error": "In our tests without moments, this calculation in HSE06 put 15 measured lines of elements past Ti too low by 0.4 to 2.8 eV, so only differences between one element's crystals should be set against measurements."}, "notes": ["The hole leaves the supercell charged. The DFT code adds 0.27 eV for its periodic images, with the electrons' permittivity of 7.1 to 8.4 that it gives in r²SCAN.", "Counted from the valence band's top, an energy tells as much of that top as of the atom's charge, and a spectrum that is counted from the Fermi level would lie higher.", "The energies are the calculation's own, with no measured line to set their scale. In the supercell, the DFT code's search for a lower state of the electrons was off. Satellites, vibrations and surfaces are left out.", "The remaining notes are on the crystal's structure and ground state.", "The gap in r²SCAN is typically 20 to 30% too narrow, by our tests."], "values": {"binding_energy_from_the_valence_band_top_eV": 51.88, "counted_from": "the valence band's top"}, "structure": {"cell": {"a": 3.765, "b": 5.112, "c": 11.86}, "sites": [["Sc", "4i", 0, 0, 0.1631], ["Se", "2b", 0, 0.5, 0.5], ["S", "4j", 0.5, 0, 0.3098]], "relaxed_in": "r²SCAN", "starting_structure": "a calculated one, made by putting other elements into a structure from the Materials Project or the Crystallography Open Database and relaxing it with the learned potential PET-OMat"}, "ground_state": {"method": "r²SCAN", "program": "dft", "energy_above_hull_meV_per_atom": 13, "magnetic_order": "none"}, "notes_on_the_results": {"notes": ["The same calculation in plain r²SCAN gives 53.12 eV. Part of that difference is the core's own, and alike in all of the element's crystals."]}, "run_times": {"this_property": ["HSE06 single point (5 atoms, 64 k-points): 9 s on 16 vCPUs (AMD EPYC).", "r²SCAN DFPT permittivity and Born charges with their ground state (5 atoms, 200 k-points, further k-points of its own for the field's response): 11 s on 16 vCPUs (AMD EPYC).", "pydefect, image-charge correction: 2 s on 4 vCPUs (Intel Xeon).", "HSE06 ΔSCF core-level binding energy from a ground state and a spin-polarised core-hole run (40 atoms, 8 k-points): 12 min on 32 vCPUs (AMD EPYC).", "r²SCAN single point (5 atoms, 64 k-points): 4 s on 4 vCPUs (AMD EPYC).", "r²SCAN ΔSCF core-level binding energy from a ground state and a spin-polarised core-hole run (40 atoms, 8 k-points): 26 s on 16 vCPUs (AMD EPYC).", "Together these used 6.6 vCPU-hours."]}}